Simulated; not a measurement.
{"formula": "Ba3Rh4Sn4", "space_group": "I-43m", "property": "optical response and colour of a metal", "method": {"name": "r²SCAN", "program": "dft", "known_error": "In our tests on 21 metals, its reflectance near 633 nm missed the measured one by 4 percentage points in the median, but by 19 to 28 in copper, TiN and AuAl₂, and in an earlier test by 38 in VN."}, "notes": ["The spectrum is that of independent particles, without local fields or spin–orbit coupling. The free electrons' damping isn't calculated, but taken as 0.1 eV. The transitions between bands are smeared by 0.1 eV, and their lifetimes, which would smooth peaks and dips, are left out.", "A reflectance is a flat surface's at normal incidence, and the colour is that of its mirror reflection in daylight. They and ε are means over polarisations. The film is free-standing and has that mean ε, and the sunlight is AM1.5G. The sphere is far smaller than the wavelength, and a value for a range is a mean over photon energy. The dip is the lowest clear local minimum from 390 to 750 nm, and its place is only rough.", "The lowest plasmon is taken as the first energy at which ε₁ rises through zero with an ε₂ under 2, or under 5 if that zero is sharp. The strongest peak of energy loss can lie far higher. Over 8 eV ε₁ often grazes zero, so the plasmon can be many eV wide, and another zero could have counted. Its energy hasn't been tested against measurement."], "values": {"unscreened_plasma_energy_of_free_electrons_eV": 2.11, "lowest_plasmon_eV": 11.3, "interband_onset_eV": null, "reflectance_percent": {"450 nm": 44, "550 nm": 47, "633 nm": 44, "650 nm": 44}, "permittivity_at_633_nm": {"ε1": 3.6, "ε2": 14}, "dip_in_reflectance": {"wavelength_nm": 410, "reflectance_percent": 40}, "interband_ε2": {"0.5 eV": 63, "0.75 eV": 39, "1 eV": 32, "1.25 eV": 17, "1.5 eV": 16, "2 eV": 14, "3 eV": 9.9, "5 eV": 4.9}, "colour_CIELAB": {"L*": 74, "a*": -3, "b*": 2, "C*": 4}, "sunlight_absorbed_by_an_opaque_piece_percent": 49, "daylight_through_a_10_nm_film_percent": 30, "absorption_of_a_small_sphere_in_water_um2_per_um3": {"400 to 700 nm": 19, "700 to 1350 nm": 7.8}, "mean_interband_ε2_from_800_to_2500_nm": 30}, "structure": {"cell": {"a": 8.261}, "sites": [["Ba", "6b", 0, 0.5, 0.5], ["Rh", "8c", 0.1239, 0.1239, 0.1239], ["Sn", "8c", 0.3094, 0.3094, 0.3094]], "relaxed_in": "r²SCAN", "starting_structure": "a calculated one, made by putting other elements into a structure from the Materials Project or the Crystallography Open Database and relaxing it with the learned potential PET-OMat"}, "ground_state": {"method": "r²SCAN", "program": "dft", "energy_above_hull_meV_per_atom": 3, "magnetic_order": "none"}, "notes_on_the_results": {"notes": ["The mean ε₁ first rises through zero at 0.18 eV, but with an ε₂ of 144 that is too damped to count as a plasmon. The lowest zero that is sharp, or has little loss, is the plasmon at 11.30 eV.", "Up to 8 eV, the mean ε₂ of the transitions between bands has a local peak of 6.3 at 5.4 eV. It is already over 1 at 0.3 eV, the lowest energy that is looked at, so no onset is given. A clear window, in which it stays under 1 just above the plasmon, is looked for only where the plasmon lies under 5 eV.", "Between 0.5 and 5 eV, a small sphere of it in water absorbs with its most prominent peak at 4.87 eV, where its cross-section for each volume is 84 μm² per μm³ and ε is −1.2 + 5.2i. The sphere's plasmon needs ε₁ near −3.5 and a small ε₂."]}, "run_times": {"this_property": ["r²SCAN single point with independent-particle optics (11 atoms, 6×6×6 k-mesh, 191 bands, k·p interpolation between the k-points): 65 s on 4 vCPUs (AMD EPYC)."]}}